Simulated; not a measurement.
{"formula": "BaSiO3", "space_group": "R-3m", "property": "band gap's change with temperature", "method": {"name": "the non-adiabatic theory of Allen, Heine and Cardona, with r²SCAN's electrons and harmonic phonons from displaced atoms in a supercell", "program": "VASP 6.6.1, with our DFT code for the Born charges, the electronic permittivity and the expansion's effect on the gap; UPET 0.3.1 for the learned potentials; phonopy 4.13.0 to test the phonons; and our own scripts for the force constants, the longest polar waves, Fröhlich's estimate and the expansion", "known_error": "In our tests on tetrahedral group IV, III–V and II–VI semiconductors, 12 slopes near 300 K were typically 12% off measurement, mostly too gentle, and 15 zero-point shifts 40% off (most against the values in Miglio et al., arXiv:2011.12765), mostly too large in size, but other crystals may err far more: in LiH the method missed nearly all of the gap's measured fall from 0 to 300 K."}, "notes": ["Each shift, and each change of the cell, is from the static crystal, whose atoms are at rest. A band edge's shift is positive upward in energy. The edges' wave vectors are the ground state's, and a real or warm crystal may order its valleys otherwise. Excitons, spin–orbit coupling and the phonons' anharmonicity are left out.", "The thermal expansion is by the quasi-harmonic approximation to first order, in the learned potential PET-OMAD, on a structure that the potential relaxed and DFT didn't. Its strains are put on the cell that is given, and DFT gives their effect on the gap.", "Such potentials' expansions are typically 10 to 20% off measurement, and sometimes far more, and they often err on which axis expands more.", "The phonons were calculated in one supercell, of 120 atoms and with one wave vector for its electrons, and interpolated to a mesh of 14×14×14, with a correction for longer polar waves.", "A broadening of the levels by 20 meV leaves the polar phonons' part of the slope unsure by about 20%, and usually too steep.", "Fröhlich's binding, αħω, is what the field of the polar phonons alone would give a carrier at its band edge, and is only for comparison. Its mass is the square of the mean of √m over directions and over the edge's bands, a polar phonon's energy from the edge.", "A band edge's k is in the reciprocal vectors of the cell that is given.", "The remaining notes are on the crystal's structure and ground state.", "A real form can lie above another if it is made at high pressure or temperature. DFT can also misrank two forms, as r²SCAN puts rutile above anatase, and hcp Co above bcc.", "The gap in r²SCAN is typically 20 to 30% too narrow, by our tests."], "caution": "Some of these results are doubtful; see the notes after them.", "structure": {"cell": {"a": 5.552, "c": 19.966}, "sites": [["Ba", "3a", 0, 0, 0], ["Ba", "6c", 0, 0, 0.2135], ["Si", "3b", 0, 0, 0.5], ["Si", "6c", 0, 0, 0.3805], ["O", "9e", 0.5, 0, 0], ["O", "18h", 0.1413, 0.8587, 0.5583]], "relaxed_in": "r²SCAN", "starting_structure": "a calculated one from the Materials Project"}, "values": {"slope_at_300_K_meV_per_K": null, "zero_point_shift_meV": null, "shift_at_300_K_meV": null, "change_from_0_to_300_K_meV": null, "band_gap_at_300_K_in_r²SCAN_eV": null, "by_vibrations_at_a_fixed_lattice": {"slope_at_300_K_meV_per_K": -0.71, "zero_point_shift_meV": -585, "shift_at_300_K_meV": -685}, "valence_edge_at_a_fixed_lattice": {"at": "the zone-boundary point k = (0, 0, 1.5)", "slope_at_300_K_meV_per_K": 0.28, "zero_point_shift_meV": 328, "shift_at_300_K_meV": 363}, "conduction_edge_at_a_fixed_lattice": {"at": "Γ", "slope_at_300_K_meV_per_K": -0.43, "zero_point_shift_meV": -257, "shift_at_300_K_meV": -322}, "frohlich_coupling": {"hole": 4.5, "electron": 2.1}, "frohlich_binding_meV": {"hole": 324, "electron": 151}, "frohlich_mass_m_e": {"hole": 2.0, "electron": 0.44}, "mean_electronic_permittivity": 3.7, "mean_static_permittivity": 21.0, "mean_polar_phonon_meV": 71, "mean_phonon_meV": 49, "rms_displacement_along_one_axis_pm": {"O": {"0 K": 5.2, "300 K": 7.0}, "Si": {"0 K": 4.1, "300 K": 5.9}, "Ba": {"0 K": 3.3, "300 K": 6.7}}}, "measured": ["Measured on BaSiO3 (P212121): static permittivity 11.1 (polycrystal, 92.4% dense, Hakki-Coleman resonator)."], "ground_state": {"method": "r²SCAN", "program": "our DFT code", "energy_above_hull_meV_per_atom": 256, "band_gap_eV": 4.33, "magnetic_order": "none"}, "notes_on_the_results": {"notes": ["The expansion changes the volume by +1.01% at 0 K and +1.76% at 300 K, by which temperature it has changed a by +0.62% and c by +0.51%.", "That would move the gap by −118 meV at 0 K and −209 meV at 300 K, with a slope of −0.485 meV/K.", "A check by a second learned potential gave no usable result.", "With that expansion the gap's shifts at 0 and 300 K would be −703 and −894 meV, with a slope of −1.194 meV/K. Those totals are too unsure to be among the values, and the shifts at a fixed lattice aren't those of a real crystal.", "Halving that mesh moves the shifts at 0 and 300 K by 25 and 19 meV, and the slope by 0.04 meV/K.", "In VASP's runs for the vibrations, the gap between the wave vectors of the ground state's edges is 4.28 eV before any shift.", "The remaining notes are on the crystal's structure and ground state.", "The crystal lies 256 meV per atom above another structure of this formula, one from the Materials Project in space group C2/c."]}, "run_times": {"this_property": ["Our DFT code, r²SCAN single point, 5 runs (15 atoms): from 5 s (4×4×4 k-mesh) to 13 s (245 k-points) on 4 vCPUs (Intel Xeon), summing to 48 s.", "Our DFT code, r²SCAN DFPT permittivity and Born charges with their ground state (15 atoms, 4×4×4 k-mesh, 4×4×4 k-mesh for the field's response in a reduced basis): 45 s on 16 vCPUs (Intel Xeon).", "The learned potential PET-OMAD, relaxation, and quasi-harmonic phonons in supercells (15-atom unit cell): 2.6 min on 4 vCPUs (AMD EPYC).", "Our DFT code, r²SCAN single point with band energies, 4 runs (15 atoms, 4×4×4 k-mesh): from 7 s (bands at 21 k-points) to 12 s (bands at 29 k-points) on 4 vCPUs (Intel Xeon), summing to 41 s.", "The learned potential PET-MAD, relaxation, and quasi-harmonic phonons in supercells (15-atom unit cell): 2.6 min on 4 vCPUs (AMD EPYC)."]}}